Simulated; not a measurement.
{"formula": "Mg2Mn2Ta2O9", "space_group": "P-3c1", "property": "dielectric response", "method": {"name": "r²SCAN+U (U = 1.7 eV on Mn) finite displacements for the vibrations and the Born charges, by forces and Berry phases, and HSE06 perturbation theory for the electronic permittivity, at 0 K, in its magnetic order", "program": "dft", "known_error": "In our tests of this method on magnetic insulators in which HSE06 gave a value, most of them with a U, the electronic permittivity was typically 5% from the measured one (12 crystals, whose mean errors reached 10%), and the static one typically 7% (15, many measured at room temperature, whose mean errors reached 21%)."}, "notes": ["The indices and the reflectance, at normal incidence, hold well below the gap and above the vibrations, and the polarisability is by Clausius and Mossotti's relation. A single permittivity is a mean over directions, and the single index and the reflectance follow from the mean electronic permittivity. The principal indices are listed lowest first, and the birefringence is their spread.", "Tensors have x along a and y in the plane of a and b, and a Born tensor is that of the atom at its site's listed position, with a row for each direction of the field. An element's sites are numbered in the structure's order.", "The listed frequencies are harmonic, at Γ and transverse, with each degenerate set given once. Stability away from Γ wasn't calculated.", "The values leave out spin–orbit coupling.", "The remaining notes are on the crystal's structure and ground state.", "In our tests on oxides of divalent Mn or Ni, the gap in r²SCAN with a U was mostly too narrow, by up to 1.8 eV.", "r²SCAN+U can choose the wrong magnetic order, or give one to a crystal that really has none."], "caution": "Some of these results are doubtful; see the notes after them.", "values": {"static_permittivity": 13.9, "electronic_permittivity": 3.93, "ionic_permittivity": 10.0, "refractive_index": 1.98, "principal_refractive_indices": [1.976, 1.987, 1.987], "birefringence": 0.011, "reflectance_below_the_gap": 0.109, "electronic_polarisability_Å3_per_formula_unit": 20.0, "static_permittivity_tensor": [[13.2, 0, 0], [0, 13.2, 0], [0, 0, 15.5]], "electronic_permittivity_tensor": [[3.95, 0, 0], [0, 3.95, 0], [0, 0, 3.91]], "born_charges_e": [{"site": "Mg", "mean": 2.17, "tensor": [[2.34, -0.09, 0], [0.09, 2.34, 0], [0, 0, 1.82]]}, {"site": "Mn", "mean": 2.63, "tensor": [[2.62, 0.06, 0], [-0.06, 2.62, 0], [0, 0, 2.65]]}, {"site": "Ta", "mean": 5.45, "tensor": [[5.35, 0.06, 0], [-0.06, 5.35, 0], [0, 0, 5.66]]}, {"site": "O1", "mean": -2.28, "tensor": [[-2.68, 0, 0], [0, -1.45, -0.16], [0, -0.19, -2.72]]}, {"site": "O2", "mean": -2.27, "tensor": [[-1.83, 0.68, -0.49], [0.6, -2.98, 0.83], [-0.59, 0.89, -2.02]]}], "infrared_active_frequencies_cm-1": [68, 164, 178, 179, 243, 244, 254, 293, 311, 344, 361, 361, 386, 401, 418, 468, 558, 573, 605, 609, 756], "permittivity_that_each_adds": [0.1, 0.83, 0.18, 0.01, 0.22, 1.96, 1.34, 0.97, 0.04, 0.28, 0.43, 0.04, 1.29, 0.3, 0.28, 0.49, 0.0, 0.38, 0.15, 0.68, 0.04], "other_optical_frequencies_cm-1": [68, 106, 112, 149, 155, 168, 190, 200, 204, 209, 231, 240, 267, 287, 310, 313, 330, 335, 341, 349, 367, 368, 377, 394, 436, 452, 455, 470, 558, 617, 617, 634, 636, 684, 794, 797, 800], "highest_polar_longitudinal_frequency_cm-1": 794}, "structure": {"cell": {"a": 5.226, "c": 14.313}, "sites": [["Mg", "4d", "1/3", "2/3", 0.1907], ["Mn", "4d", "1/3", "2/3", 0.4794], ["Ta", "4c", 0, 0, 0.1456], ["O", "6f", 0.288, 0, 0.25], ["O", "12g", 0.0359, 0.3442, 0.5882]], "relaxed_in": "r²SCAN+U (U = 1.7 eV on Mn)", "starting_structure": "a calculated one from the Materials Project"}, "ground_state": {"method": "r²SCAN+U", "program": "dft", "energy_above_hull_meV_per_atom": 0, "magnetic_order": "antiferromagnetic"}, "notes_on_the_results": {"notes": ["Those differ slightly, which adds to the error of any difference between the runs, and can by itself fail a check.", "Perturbation theory here doesn't take r²SCAN with spin, so the electronic permittivity is HSE06's, on the same structure. The field's k-mesh was a little too coarse. So HSE06's response is corrected by half of the change that PBEsol+U shows from that mesh to a converged one, since HSE06's electronic permittivity changed by about that share in our tests. Uncorrected, the mean electronic permittivity is 3.91.", "Of the 10.0 that the ions add to the mean permittivity, 1.96 comes from the vibration at 244 cm⁻¹ (kinetic energy 39% Mn, 35% O and 23% Mg), 1.34 from that at 254 cm⁻¹ (88% O) and 1.29 from that at 386 cm⁻¹ (73% O and 20% Mg). The lowest vibration that adds 0.1 or more is at 164 cm⁻¹ (67% Mn, 15% O and 14% Ta), and adds 0.83. The polar vibrations' mean frequency, weighted by what each adds and taken over inverse squares, is 276 cm⁻¹. That leaves out those under 164 cm⁻¹, which together add only 0.10.", "The lowest optical vibration's kinetic energy is 57% Ta, 28% Mn and 14% O, and the highest one's 97% O.", "The structure's symmetry forbids piezoelectricity.", "For comparison, the crystal was relaxed again and calculated wholly in PBEsol, with a U of 3.9 eV on Mn. Its volume there is the same. Its gap on the k-mesh is then 3.27 eV. That gives a mean electronic permittivity of 4.42 and a static one of 14.9, with the lowest vibration at 66 cm⁻¹. That relaxation, and any run in PBEsol with phonons or Berry phases, count in this record's times, but not in its values."]}, "run_times": {"this_property": ["r²SCAN+U finite-difference Γ-point phonons with their ground state (30 atoms, 36 k-points, spin-polarised): 11 min on 16 vCPUs (Intel Xeon).", "r²SCAN+U single point with Berry-phase polarisation (30 atoms, 50 k-points, spin-polarised): 44 s on 4 vCPUs (Intel Xeon).", "r²SCAN+U single point with Berry-phase polarisation, 15 runs (30 atoms, 50 k-points, spin-polarised): 21 to 79 s each on 16 vCPUs (Intel Xeon), summing to 8.5 min.", "HSE06 single point (30 atoms, 9 k-points, spin-polarised): 53 s on 16 vCPUs (Intel Xeon).", "HSE06 DFPT permittivity and Born charges with their ground state (30 atoms, 9 k-points, spin-polarised): 6.0 min on 32 vCPUs (AMD EPYC).", "PBEsol+U single point (30 atoms, 36 k-points, spin-polarised): 20 s on 4 vCPUs (AMD EPYC).", "PBEsol+U single point, 2 runs (30 atoms, 144 k-points, spin-polarised): 19 to 27 s each on 16 vCPUs.", "PBEsol+U single point with band energies, 4 runs (30 atoms, 144 k-points, spin-polarised): from 27 s (bands at 16 k-points) to 48 s (bands at 49 k-points) on 16 vCPUs, summing to 2.6 min.", "PBEsol+U DFPT permittivity and Born charges with their ground state (30 atoms, 9 k-points, spin-polarised): 51 s on 16 vCPUs (Intel Xeon).", "PBEsol+U DFPT permittivity and Born charges with their ground state (30 atoms, 36 k-points, further k-points of its own for the field's response, spin-polarised): 62 s on 16 vCPUs (Intel Xeon).", "PBEsol+U relaxation (30 atoms, 36 k-points, spin-polarised, 4 steps): 13 s on 16 vCPUs (AMD EPYC).", "PBEsol+U DFPT Γ-point phonons, permittivity and Born charges with their ground state (30 atoms, 36 k-points, further k-points of its own for the field's response, spin-polarised): 3.8 min on 16 vCPUs (Intel Xeon).", "Together these used 11 vCPU-hours."]}}